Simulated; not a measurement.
{"formula": "Sr3MgIrO6", "space_group": "R-3c", "property": "a calculation that gave no result", "of": {"calculation": "small strains"}, "method": {"name": "small strains, for the crystal as relaxed in r²SCAN", "program": "The DFT code for the ground state"}, "notes": ["The remaining notes are on the crystal's structure and ground state.", "The ground state's two gaps alone don't show whether spin–orbit coupling has inverted the bands.", "The magnetic orders were compared without spin–orbit coupling, which is strong on Ir, and can change which is lowest.", "r²SCAN can choose the wrong magnetic order, or give one to a crystal that really has none."], "caution": "The crystal's structure or ground state is in some doubt; see the notes after the results.", "structure": {"cell": {"a": 9.643, "c": 11.096}, "sites": [["Sr", "18e", 0.3649, 0, 0.25], ["Mg", "6a", 0, 0, 0.25], ["Ir", "6b", 0, 0, 0], ["O", "36f", 0.0205, 0.1718, 0.3847]], "relaxed_in": "r²SCAN", "starting_structure": "a calculated one from the Materials Project"}, "ground_state": {"method": "r²SCAN", "program": "dft", "energy_above_hull_meV_per_atom": 0, "magnetic_order": "ferromagnetic", "kind_of_order_is_decided_in_this_method": false}, "notes_on_the_results": {"notes": ["A strained cell's electrons did not reach self-consistency.", "The remaining notes are on the crystal's structure and ground state.", "The magnetic order is undecided, since the lowest states are too close to rank with confidence.", "A distortion to a lower symmetry strains the crystal by up to 1.1% and shifts atoms by up to 0.05 Å, which is averaged out in the structure that is given.", "Without a U, the gap in r²SCAN of a compound with moments on an open d shell can be several times too narrow."]}, "run_times": {"this_calculation": ["r²SCAN relaxation in a fixed cell for the elastic constants, 6 runs (22 atoms, 8×8×8 k-mesh, spin-polarised): from 6.8 min (5 steps) to 26 min (9 steps) on 16 vCPUs (AMD EPYC), summing to 78 min.", "r²SCAN relaxation in a fixed cell for the elastic constants, with its SCF unconverged, 4 runs (22 atoms, 8×8×8 k-mesh, spin-polarised): 7.6 to 22 min each on 16 vCPUs (AMD EPYC), summing to 58 min.", "Together these used 36 vCPU-hours."]}}